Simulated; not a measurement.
{"formula": "Rb2AsHCl6", "space_group": "Cm", "property": "refractive index and optical absorption", "method": {"name": "r²SCAN+rVV10 by independent particles, moved to HSE06's gap, without excitons, local fields, phonons or spin–orbit coupling", "program": "dft", "known_error": "In our tests on 54 crystals with direct gaps over 1.2 eV, it missed the refractive index measured below the gap by 3% on average, while Abbe numbers were about a quarter too high, and absorption near the edge was often only half the measured."}, "notes": ["Local fields, which are strong in a molecule or a molecular ion, would lower the index most along its bonds, and can halve the birefringence.", "The onsets rest on HSE06's gap, which is too narrow in such halides, and leave out excitons, which lower a real edge and so take back part of that error. In our tests on five, that gap lay from 1.5 eV under the measured edge of absorption to 0.3 above it.", "Coordinates of k are in the reciprocal axes of the conventional cell.", "The remaining notes are on the crystal's structure and ground state.", "The gap of a halide in r²SCAN+rVV10 is typically 25 to 35% too narrow, by our tests."], "structure": {"cell": {"a": 9.89, "b": 10.893, "c": 6.765, "beta": 134.33}, "sites": [["Rb", "4b", 0, 0.2435, 0], ["As", "2a", 0.4833, 0, 0.4838], ["H", "2a", 0.7886, 0, 0.2461], ["Cl", "2a", 0.2273, 0, 0.016], ["Cl", "2a", 0.3143, 0, 0.5935], ["Cl", "2a", 0.7469, 0, 0.4216], ["Cl", "2a", 0.8233, 0, 0.0488], ["Cl", "4b", 0.4972, 0.2289, 0.4966]], "relaxed_in": "r²SCAN+rVV10", "starting_structure": "a calculated one from the Alexandria database"}, "values": {"refractive_index_at_long_wavelengths": 1.86, "electronic_permittivity": 3.45, "refractive_index_at_589_nm": 1.91, "refractive_index_at_589_nm_by_polarisation": {"perpendicular to the bc plane": 1.84, "along b": 1.94, "along c": 1.95}, "birefringence_at_long_wavelengths": 0.101, "birefringence_at_589_nm": 0.111, "abbe_number": 22, "onset_of_direct_absorption_at_1_per_μm_eV": 4.44, "onset_above_band_gap_eV": 0.29, "onset_of_direct_absorption_at_10_per_μm_eV": 4.6, "direct_absorption_at_589_nm_per_μm": 0, "efficiency_of_an_ideal_solar_cell_0.5_μm_thick_by_direct_absorption_percent": 0.0}, "ground_state": {"method": "r²SCAN+rVV10", "program": "dft", "energy_above_hull_meV_per_atom": 13, "magnetic_order": "none"}, "notes_on_the_results": {"notes": ["Every transition is moved up by 0.70 eV, which makes the least direct gap 4.44 eV, as in HSE06. The band gap in HSE06 is 4.15 eV, and without phonons nothing is absorbed between the two.", "The transition across r²SCAN+rVV10's least direct gap, at the zone-boundary point k = (0.5, 0.5, 0), is weak: its Kane energy 2|p|²/m is 0.90 eV, as a mean over polarisations. The first transition at that point whose mean Kane energy is 1 eV or more lies 0.86 eV higher.", "Some polarisation reaches 1 per μm at 4.44 eV, and at 4.58 eV all of them do, a spread of 0.14 eV. The first polarisation lies at 19° from a and the last at 29° from c, 86° apart.", "Up to 11 eV, the mean ε₂, smoothed by 0.1 eV, has peaks of 5.8 at 5.3 eV, 3.8 at 6.4 eV and 3.7 at 10.3 eV."]}, "run_times": {"this_property": ["HSE06 single point with band energies (10 atoms, 3×3×3 k-mesh, bands at 6 k-points): 21 s on 16 vCPUs (Intel Xeon).", "r²SCAN+rVV10 single point with independent-particle optics (10 atoms, 4×4×4 k-mesh, 86 bands, k·p interpolation between the k-points): 42 s on 4 vCPUs (AMD EPYC).", "r²SCAN+rVV10 single point with independent-particle optics (10 atoms, 4×4×4 k-mesh, 1 k-point for the optics, 24 empty bands): 28 s on 4 vCPUs (AMD EPYC).", "Together these used 10 vCPU-minutes."]}}